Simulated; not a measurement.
{"formula": "Pu2C3", "space_group": "I-43d", "property": "phonon-limited electrical resistivity", "method": {"name": "An attempt at harmonic phonons and their coupling to each spin's electrons by linear response in PBEsol, without spin–orbit coupling, and then at the Boltzmann equation with the spins held as they came out, whose result our own script scales to the converged plasma energies", "program": "dft", "known_error": "It leaves out magnons and disorder of the spins, and in our tests it gave 0.24 to 0.79 times the measured resistivities of seven magnets that are ordered at 300 K, and Fe's current a polarisation of 21%, against 77% measured in a film (arXiv:2412.20531), but no crystal in those tests has f electrons among its bands. Those runs had passed the checks that this one failed."}, "notes": ["Magnons and disorder of the spins are left out. They add to the resistivity and mix the two spins' currents, the more so the nearer the ordering temperature is, which isn't calculated here. PBEsol treats the f electrons of Pu as ordinary band electrons, which is wrong where they are nearly localised. Spin–orbit coupling, which mixes the spins, is left out too, and may matter with Pu.", "These numbers are for spins that are held in order, which can itself make directions differ. If the real crystal orders only below 300 K, or not at all, then at 300 K its current isn't polarised, and any disordered moments may scatter more than the phonons do.", "It's in PBEsol since we don't run r²SCAN's linear response on magnets.", "The remaining notes are on the crystal's structure and ground state.", "A partly filled 5f shell has several states in r²SCAN, and a calculation can end in one that is up to 0.1 eV per atom above the lowest, with another gap and another ranking of the magnetic orders. In our tests, r²SCAN's volumes for metals with moments on plutonium ran from 6% too small to 10% too large.", "The ground state's moments on plutonium are the spins alone, without the orbital moments that spin–orbit coupling brings. The real moments on plutonium, and their order, may be quite different, and in many such metals they vanish.", "DFT can miss strong correlation in the 5f bands of plutonium, so the real states at the Fermi level may be quite different.", "r²SCAN can give a metal moments that are too large, or that the real one lacks, and can choose the wrong order."], "caution": "Some of these results are doubtful; see the notes after them.", "values": {"resistivity_300K_microohm_cm": null}, "structure": {"cell": {"a": 8.29}, "sites": [["Pu", "16c", 0.0519, 0.0519, 0.0519], ["C", "24d", 0.2937, 0, 0.25]], "relaxed_in": "r²SCAN", "starting_structure": "a measured one from the Crystallography Open Database"}, "ground_state": {"method": "r²SCAN", "program": "dft", "energy_above_hull_meV_per_atom": 0, "magnetic_order": "antiferromagnetic"}, "notes_on_the_results": {"notes": ["No value is given. It is a semimetal or a poor metal, with a plasma energy of 1.08 eV and 2.69 states per eV per atom in PBEsol for both spins together, whose few or slow carriers depend too much on the functional and the mesh.", "Its electrons' mean free path would be only a few atomic spacings, where the Boltzmann equation fails. The run's numbers follow all the same. They may be far off.", "The DFT code relaxed the crystal again in PBEsol, starting from the ground state's magnetic order, where its volume is 8.3% smaller. The moments within its atoms' spheres are 8% below the ground state's. Linear response gave its harmonic phonons and their coupling to each spin's electrons, on a mesh that stands for a supercell 14 Å wide.", "With the spins held as they came out, the Boltzmann equation gives a perfect crystal 592 μΩ cm from phonons at 300 K. The mean free path, weighted by the current, is 0.462 nm. That is so short that a real crystal's resistivity would begin to saturate.", "Carriers, in PBEsol: those of each spin have a plasma energy of 0.76 eV and 1.35 states per eV per atom, with λ = 0.66 and λ_tr = 0.71. λ_tr counts each collision by how much it turns the current.", "The two spins conduct alike along every direction, so the current isn't polarised.", "By Drude's formula, the resistivity is scaled from the plasma energies on the Fermi surface's mesh to the converged ones. On half as many points along each axis of that mesh, it differs by 1%. For a spin that carries much of the current, the density of states on the mesh for the Fermi surface is 8% above the converged one, so λ is probably about as much too high. The phonons' own mesh wasn't refined.", "The remaining notes are on the crystal's structure and ground state.", "Its volume ends 6% larger than in the measured structure from which it began, which is beyond the usual error."]}, "run_times": {"this_property": ["PBEsol single point (20 atoms, 32 k-points, spin-polarised): 55 s on 4 vCPUs (Intel Xeon).", "PBEsol single point (20 atoms, 7×7×7 k-mesh, spin-polarised): 50 s on 16 vCPUs (Intel Xeon).", "PBEsol relaxation (20 atoms, 6×6×6 k-mesh, spin-polarised, 8 steps): 3.2 min on 16 vCPUs (Intel Xeon).", "PBEsol DFPT electron–phonon coupling with its ground state and Boltzmann resistivity (20 atoms, 4×4×4 k-mesh, 2×2×2 q-mesh, 12×12×12 fine k- and q-mesh, spin-polarised): 2.6 h on 60 vCPUs (Intel Xeon).", "Together these used 160 vCPU-hours."]}}